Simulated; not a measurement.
{"formula": "Ba2MgAg3As4", "space_group": "P-4m2", "property": "electric field gradients and quadrupole couplings", "method": {"name": "r²SCAN", "program": "dft", "known_error": "In our tests on 74 crystals, 83 quadrupole couplings of various elements lay typically 10% from the measured ones, and within 25% four times in five, though small ones can be far off."}, "notes": ["The gradients are for atoms at rest. Vzz is the tensor's principal value of largest size. A coupling is the size of eQVzz/h, for the isotope's tabulated quadrupole moment Q (Stone, IAEA, INDC(NDS)-0833, 2021). A site's number counts its element's sites in the structure's order."], "caution": "Some of these results are doubtful; see the notes after them.", "structure": {"cell": {"a": 4.628, "c": 11.069}, "sites": [["Ba", "2g", 0, 0.5, 0.2602], ["Mg", "1a", 0, 0, 0], ["Ag", "1b", 0.5, 0.5, 0], ["Ag", "2g", 0, 0.5, 0.6232], ["As", "1c", 0.5, 0.5, 0.5], ["As", "1d", 0, 0, 0.5], ["As", "2g", 0, 0.5, 0.8641]], "relaxed_in": "r²SCAN", "starting_structure": "a calculated one from the Alexandria database"}, "values": {"sites": {"Ba": {"Vzz_1e21_V_per_m2": 2.28, "asymmetry": 0.52, "isotope": "137Ba", "quadrupole_coupling_size_MHz": 13.0, "highest_NQR_line_MHz": 6.81}, "Mg": {"Vzz_1e21_V_per_m2": 0.08, "asymmetry": 0.0, "isotope": "25Mg", "quadrupole_coupling_size_MHz": 0.378, "highest_NQR_line_MHz": 0.113}, "Ag1": {"Vzz_1e21_V_per_m2": 0.19, "asymmetry": 0.0}, "Ag2": {"Vzz_1e21_V_per_m2": -4.13, "asymmetry": 0.04}, "As1": {"Vzz_1e21_V_per_m2": -22.2, "asymmetry": 0.0, "Vzz_axis": "along c", "isotope": "75As", "quadrupole_coupling_size_MHz": 167, "highest_NQR_line_MHz": 83.4}, "As2": {"Vzz_1e21_V_per_m2": -21.6, "asymmetry": 0.0, "Vzz_axis": "along c", "isotope": "75As", "quadrupole_coupling_size_MHz": 162, "highest_NQR_line_MHz": 81.2}, "As3": {"Vzz_1e21_V_per_m2": -4.89, "asymmetry": 0.98, "isotope": "75As", "quadrupole_coupling_size_MHz": 36.8, "highest_NQR_line_MHz": 21.1}}}, "ground_state": {"method": "r²SCAN", "program": "dft", "energy_above_hull_meV_per_atom": 41, "magnetic_order": "none"}, "notes_on_the_results": {"notes": ["By Löwdin's projections, As1's p orbital along the axis of Vzz holds 1.45 electrons, and the two across it 1.13 each on average; As2's p orbital along the axis of Vzz holds 1.44 electrons, and the two across it 1.13 each on average; As3's p orbital along the axis of Vzz holds 1.50 electrons, and the two across it 1.43 each on average. These counts move charge from anions to cations, so they compare only between sites with like neighbours, and to about 0.03 electron. In our tests such counts followed large changes of a gradient, but not always those of about 10%.", "At Ba, Mg, Ag1 and Ag2, a coarser mesh of k-points may change the gradient by up to a quarter, or by 0.04 × 10²¹ V/m² where it is small.", "Where the asymmetry is near 1, Vzz's sign and axis say little."]}, "run_times": {"this_property": ["r²SCAN single point with electric field gradients (10 atoms, 1,620 k-points): 31 s on 16 vCPUs (AMD EPYC).", "r²SCAN single point with electric field gradients (10 atoms, 768 k-points): 57 s on 4 vCPUs (AMD EPYC).", "r²SCAN single point (10 atoms, 384 k-points): 39 s on 4 vCPUs (AMD EPYC).", "Together these used 15 vCPU-minutes."]}}